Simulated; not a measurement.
{"formula": "Cu4Ge3SiO12", "space_group": "Pmm2", "property": "relaxed structure and formation energy", "method": {"name": "r²SCAN+rVV10", "program": "dft", "known_error": "On layered crystals in our tests, it missed measured formation enthalpies by 0.08 eV per atom and volumes by 1.9% on average. Its competing phases and elements may have used any of our builds. Put on one zero, their energies agreed within 0.13 meV per atom in nine of ten, but about one magnetic run in fifty ended in another state."}, "notes": ["A learned potential took the relaxation's first steps, and DFT finished it. No distortion of lower symmetry was looked for, except any that an order of spins or orbitals brings, so the crystal may be unstable against one.", "The hull is built from a list of measured and predicted phases of these elements, in the same method. Most of those were relaxed by a learned potential and then loosely by DFT, which in a few left the potential's cell as it was.", "In our tests the cohesive energies of 22 transition metals missed by 0.4 eV per atom on average, and a compound carries its elements' errors in proportion.", "A label such as Cu1 counts that element's sites, in the structure's order.", "Our list of phases has no other structure of this formula, so none was compared.", "Without a U, the gap in r²SCAN+rVV10 of a compound with moments on an open d shell can be several times too narrow.", "r²SCAN+rVV10 can choose the wrong magnetic order, or give one to a crystal that really has none."], "structure": {"cell": {"a": 2.917, "b": 16.569, "c": 4.795}, "sites": [["Cu", "2g", 0, 0.1254, 0], ["Cu", "2g", 0, 0.3768, 0.0041], ["Ge", "1c", 0.5, 0, 0.4341], ["Ge", "2h", 0.5, 0.2514, 0.5687], ["Si", "1d", 0.5, 0.5, 0.4133], ["O", "1a", 0, 0, 0.6448], ["O", "1b", 0, 0.5, 0.5857], ["O", "2g", 0, 0.252, 0.3577], ["O", "2h", 0.5, 0.0858, 0.2228], ["O", "2h", 0.5, 0.165, 0.777], ["O", "2h", 0.5, 0.3365, 0.7823], ["O", "2h", 0.5, 0.4193, 0.2214]], "relaxed_in": "r²SCAN+rVV10", "before_relaxation": {"source": "a calculated one from the Materials Project", "space_group": "Pmm2", "cell": {"a": 2.944, "b": 17.458, "c": 4.853}, "sites": [["Cu", "2g", 0, 0.1252, 0], ["Cu", "2g", 0, 0.3773, 0.011], ["Ge", "1c", 0.5, 0, 0.4184], ["Ge", "2h", 0.5, 0.2516, 0.5872], ["Si", "1d", 0.5, 0.5, 0.404], ["O", "1a", 0, 0, 0.6291], ["O", "1b", 0, 0.5, 0.5748], ["O", "2g", 0, 0.251, 0.3752], ["O", "2h", 0.5, 0.0836, 0.2151], ["O", "2h", 0.5, 0.1668, 0.7844], ["O", "2h", 0.5, 0.3343, 0.7967], ["O", "2h", 0.5, 0.4217, 0.2191]]}}, "values": {"formation_energy_eV_per_atom": -1.572, "energy_above_hull_meV_per_atom": 64, "cohesive_energy_eV_per_atom": 4.96, "band_gap_eV": 1.69, "density_g_per_cm3": 4.96, "volume_Å3_per_atom": 11.59, "magnetic_order": "antiferromagnetic", "kind_of_order_is_decided_in_this_method": true, "net_moment_μB_per_formula_unit": 0.0, "dimensions_of_bonding": 2, "is_polar": true, "nearest_neighbours_Å": {"Si–O": 1.62, "Ge–O": 1.74, "Cu–O": 1.92}, "neighbours": {"Cu1": "6 O (4 at 1.92, 1 at 2.69 and 1 at 2.71 Å) [CuO₄ square, angles 81 to 99°]", "Cu2": "5 O (2 at 1.92, 2 at 1.93 and 1 at 2.67 Å) [CuO₄ square, angles 81 to 99°; 1 more O at 2.86 Å]", "Ge1 and Ge2": "4 O at 1.74 to 1.78 Å [GeO₄ tetrahedron]", "Si": "4 O (2 at 1.62 and 2 at 1.68 Å) [SiO₄ tetrahedron, angles 106 to 121°]", "O1 and O3": "2 Ge at 1.77 to 1.78 Å (110 to 111° apart) and 2 Cu at 2.67 to 2.71 Å", "O2": "2 Si at 1.68 Å (121° apart)", "O4, O5 and O6": "1 Ge at 1.74 to 1.75 Å and 2 Cu at 1.92 Å", "O7": "1 Si at 1.62 Å and 2 Cu at 1.93 Å"}, "shortest_distances_of_other_pairs_Å": {"Cu–Cu": 2.92, "Ge–Ge": 2.92, "Si–Si": 2.92, "Cu–Si": 3.19, "Cu–Ge": 3.28}, "lowest_mixture_of_other_formulas": [{"formula": "GeO2", "space_group": "P4_2/mnm", "share_of_atoms": 0.45, "formation_energy_eV_per_atom": -1.903, "structure_is_from": "the Materials Project"}, {"formula": "CuO", "space_group": "C2/c", "share_of_atoms": 0.4, "formation_energy_eV_per_atom": -0.803, "structure_is_from": "the Materials Project"}, {"formula": "SiO2", "space_group": "P3_221", "share_of_atoms": 0.15, "formation_energy_eV_per_atom": -3.055, "structure_is_from": "the Materials Project"}], "energy_above_that_mixture_meV_per_atom": 64}, "notes_on_the_results": {"notes": ["Through its 6 O, Cu1 shares edges with 2 Cu, and corners with 2 Cu (Cu–O–Cu 101°) and 8 Ge. Through its 5 O, Cu2 shares edges with 2 Cu, and corners with 1 Cu (Cu–O–Cu 101°), 4 Ge and 2 Si. Through its 4 O, each Ge shares corners with 8 Cu and 2 Ge (Ge–O–Ge 110 to 111°). Through its 4 O, Si shares corners with 4 Cu and 2 Si (Si–O–Si 121°).", "The strongest bonds, judged by their lengths, form layers, and the shortest contact between those is Cu–O at 2.67 Å. The longer bonds between the layers would make it count as three-dimensional if all were about 0.1 Å shorter, so calling it layered says little about how firmly the layers hold.", "The formation energy is relative to fcc Cu, diamond Ge, diamond Si and O₂ molecules.", "Whether the band gap is direct is left open, since the calculated cell, of 40 atoms, is nearly 4 copies of a smaller one, whose bands it folds together."]}, "run_times": {"relaxation_and_ground_state": ["The learned potential PET-MAD, first guess at the structure, which DFT may not use (20 atoms): 13 s on 4 vCPUs (Intel Xeon).", "r²SCAN+rVV10 single point, 5 runs (20 atoms): from 15 s (48 k-points, light settings) to 26 s (48 k-points, spin-polarised, light settings) on 4 vCPUs (AMD EPYC), summing to 1.8 min.", "r²SCAN+rVV10 single point, 34 runs (spin-polarised, light settings): from 8 s to 17 s (both of those: 40 atoms, 24 k-points) on 16 vCPUs (AMD EPYC), summing to 7.4 min.", "r²SCAN+rVV10 relaxation, 5 runs (spin-polarised): from 27 s (20 atoms, 36 k-points, 9 steps) to 49 s (40 atoms, 100 k-points, 2 steps) on 16 vCPUs (AMD EPYC), summing to 2.8 min.", "r²SCAN+rVV10 single point with band energies, 4 runs (40 atoms, 100 k-points, spin-polarised): from 46 s (bands at 10 k-points) to 87 s (bands at 43 k-points) on 16 vCPUs (AMD EPYC), summing to 4.8 min.", "Together these used 4.1 vCPU-hours."]}}